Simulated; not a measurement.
{"formula": "CaCr4S8", "space_group": "R-3m", "property": "relaxed structure and formation energy", "method": {"name": "r²SCAN", "program": "dft", "known_error": "On magnetic metals in our tests, it missed measured formation enthalpies by 0.08 eV per atom and volumes by 2% on average. Its competing phases and elements may have used any of our builds. Put on one zero, their energies agreed within 0.13 meV per atom in nine of ten, but about one magnetic run in fifty ended in another state."}, "notes": ["A learned potential took the relaxation's first steps, and DFT finished it. No distortion of lower symmetry was looked for, except any that an order of spins or orbitals brings, so the crystal may be unstable against one.", "The hull is built from a list of measured and predicted phases of these elements, in the same method. Most of those were relaxed by a learned potential and then loosely by DFT, which in a few left the potential's cell as it was.", "In our tests the cohesive energies of 22 transition metals missed by 0.4 eV per atom on average, and a compound carries its elements' errors in proportion.", "The states at the Fermi level are averaged over about 0.1 eV.", "A label such as Cr1 counts that element's sites, in the structure's order.", "The formation energy is relative to fcc Ca, antiferromagnetic bcc Cr and orthorhombic S₈.", "The relaxed crystal is itself among the listed phases, one from the Materials Project.", "Without a U, r²SCAN can turn an insulating sulfide or selenide with moments into a metal, as r²SCAN did GaV₄S₈ in our tests, though most such metals had no gap in HSE06 either.", "r²SCAN can give a metal moments that are too large, or that the real one lacks, and can choose the wrong order."], "caution": "Some of these results are doubtful; see the notes after them.", "values": {"formation_energy_eV_per_atom": -1.121, "energy_above_hull_meV_per_atom": 61, "cohesive_energy_eV_per_atom": 4.17, "band_gap_eV": 0.0, "states_at_fermi_level_per_eV_per_atom": 0.45, "unenhanced_sommerfeld_coefficient_mJ_per_K2_per_mol_of_atoms": 1.07, "density_g_per_cm3": 3.12, "volume_Å3_per_atom": 20.64, "magnetic_order": "ferromagnetic", "kind_of_order_is_decided_in_this_method": true, "net_moment_μB_per_formula_unit": 10.01, "dimensions_of_bonding": 3, "is_polar": false, "nearest_neighbours_Å": {"Cr–S": 2.37, "Ca–S": 2.8}, "neighbours": {"Ca": "6 S at 2.80 Å [CaS₆ octahedron, angles 76 to 104°]", "Cr1": "6 S at 2.37 Å [CrS₆ octahedron]", "Cr2": "6 S (2 at 2.38 and 4 at 2.40 Å) [CrS₆ octahedron]", "S1": "3 Cr at 2.38 Å", "S2": "3 Cr (1 at 2.37 and 2 at 2.40 Å) and 1 Ca at 2.80 Å"}, "shortest_distances_of_other_pairs_Å": {"Cr–Cr": 3.42, "Ca–Cr": 3.85}, "lowest_mixture_of_other_formulas": [{"formula": "Cr2S3", "space_group": "R-3", "share_of_atoms": 0.769, "formation_energy_eV_per_atom": -1.044, "structure_is_from": "the Materials Project"}, {"formula": "CaS", "space_group": "Fm-3m", "share_of_atoms": 0.154, "formation_energy_eV_per_atom": -2.461, "structure_is_from": "the Materials Project"}, {"formula": "S", "share_of_atoms": 0.077}], "energy_above_that_mixture_meV_per_atom": 61}, "structure": {"cell": {"a": 6.843, "c": 19.847}, "sites": [["Ca", "3a", 0, 0, 0], ["Cr", "3b", 0, 0, 0.5], ["Cr", "9d", 0.5, 0, 0.5], ["S", "6c", 0, 0, 0.2338], ["S", "18h", 0.1652, 0.8348, 0.5677]], "relaxed_in": "r²SCAN", "before_relaxation": {"source": "a calculated one from the Materials Project", "space_group": "R-3m", "cell": {"a": 6.842, "c": 19.887}, "sites": [["Ca", "3a", 0, 0, 0], ["Cr", "3b", 0, 0, 0.5], ["Cr", "9d", 0.5, 0, 0.5], ["S", "6c", 0, 0, 0.2336], ["S", "18h", 0.1651, 0.8349, 0.5675]]}}, "notes_on_the_results": {"notes": ["Through its 6 S, Ca shares edges with 6 Cr, and corners with 6 Cr. Through its 6 S, Cr1 shares edges with 6 Cr, and corners with 6 Ca. Through its 6 S, Cr2 shares edges with 2 Ca and 6 Cr.", "Learned potentials relaxed some other structures of this formula and put them higher, and DFT didn't calculate them, so one may still be lower."]}, "run_times": {"relaxation_and_ground_state": ["r²SCAN single point, 16 runs: from 12 s (13 atoms, 196 k-points, light settings) to 2.4 min (26 atoms, 100 k-points, spin-polarised, light settings) on 4 vCPUs, summing to 14 min.", "r²SCAN single point, 3 runs (spin-polarised): from 5 s (13 atoms, 200 k-points, light settings) to 2.4 min (26 atoms, 256 k-points) on 16 vCPUs, summing to 2.6 min.", "r²SCAN single point (52 atoms, 64 k-points, spin-polarised, light settings): 4 s on one H100 GPU.", "r²SCAN relaxation, 3 runs (spin-polarised): from 50 s (13 atoms, 196 k-points, 5 steps) to 80 s (13 atoms, 196 k-points, 6 steps) on 4 vCPUs, summing to 3.3 min.", "r²SCAN relaxation (26 atoms, 72 k-points, spin-polarised, 6 steps): 83 s on 16 vCPUs (AMD EPYC).", "r²SCAN single point with band energies (13 atoms, 8×8×8 k-mesh, bands at 94 k-points, spin-polarised): 80 s on 4 vCPUs (Intel Xeon 6975P-C).", "r²SCAN single point with band energies (13 atoms, 8×8×8 k-mesh, bands at 3 k-points, spin-polarised): 3 s on one H100 GPU.", "Together these used 2.3 vCPU-hours and 7 s of an H100."]}}